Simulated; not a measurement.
{"formula": "Sc2Te3", "space_group": "C2/c", "property": "band gap under pressure", "method": {"name": "r²SCAN+rVV10, from cells of slightly less and more volume with the shape and atoms relaxed, at 0 K", "program": "dft", "known_error": "In our tests of r²SCAN on nine mostly stiff crystals without moments, the gap's dE/d ln V was on average 1.0 eV from the measured one and its dE/dP 7 meV per GPa, though a soft crystal's error per GPa can be many times that."}, "notes": ["The remaining notes are on the crystal's structure and ground state.", "With spin–orbit coupling a gap in r²SCAN+rVV10 is usually too narrow, so it needn't be nearer the real one than the gap without."], "caution": "Some of these results are doubtful; see the notes after them.", "structure": {"cell": {"a": 7.188, "b": 12.359, "c": 7.095, "beta": 109.49}, "sites": [["Sc", "4e", 0, 0.25, 0.25], ["Sc", "4e", 0, 0.5861, 0.25], ["Te", "4c", 0.25, 0.25, 0], ["Te", "8f", 0.2468, 0.4162, 0.5005]], "relaxed_in": "r²SCAN+rVV10", "starting_structure": "a calculated one from the Alexandria database"}, "values": {"gap_slope_with_pressure_meV_per_GPa": -90.7, "gap_slope_with_log_volume_eV": 3.96, "least_direct_gap_slope_with_log_volume_eV": 2.54, "hydrostatic_bulk_modulus_GPa": 43.7}, "ground_state": {"method": "r²SCAN+rVV10", "program": "dft", "energy_above_hull_meV_per_atom": 40, "band_gap_eV": 0.17, "band_gap_with_spin_orbit_eV": 0.0, "magnetic_order": "none"}, "notes_on_the_results": {"notes": ["With 1% less and more volume (steps of 0.01 in ln V), and the shape and atoms relaxed, the pressure changes by +0.45 and −0.43 GPa, which is a bulk modulus of 43.7 GPa. Each 1% of volume changes a by 0.43%, b by 0.30% and c by 0.29%, and the angles too.", "The r²SCAN+rVV10 gap changes by −40 meV when squeezed and by +39 meV when stretched, so dE/d ln V is 3.96 eV and dE/dP is −90.7 meV per GPa.", "The least direct gap changes by −26 meV when squeezed and by +25 meV when stretched, so its dE/d ln V is 2.54 eV and its dE/dP is −58.2 meV per GPa.", "Spin–orbit coupling closes the gap in r²SCAN+rVV10, so these values, which leave it out, may be far off.", "The remaining notes are on the crystal's structure and ground state.", "The crystal lies 40 meV per atom above another structure of this formula, a measured one (COD 9008008) in space group Fddd.", "In r²SCAN+rVV10, a gap as narrow as this crystal's is often half the real one, or less."]}, "run_times": {"this_property": ["r²SCAN+rVV10 relaxation in a fixed cell, 7 runs (10 atoms, 135 k-points): from 5 s (1 step) to 21 s (4 steps) on 16 vCPUs, summing to 97 s.", "r²SCAN+rVV10 single point with band energies, 3 runs (10 atoms, 100 k-points, bands at 151 k-points): 7 to 9 s each on 16 vCPUs (AMD EPYC), summing to 24 s.", "Together these used 32 vCPU-minutes."]}}